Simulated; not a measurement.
{"formula": "BaClF", "space_group": "P4/nmm", "property": "sound speeds, the Debye temperature, and rough estimates of the thermal conductivity", "method": {"name": "Christoffel's equation for sound, starting from the crystal as relaxed in optB86b-vdW", "program": "VASP 6.6.1", "run_in": "optB86b-vdW", "by_quantity": ["Debye temperature, longitudinal speed of sound, transverse speed of sound: optB86b-vdW, from the elastic constants"], "in_general": "The elastic constants, from strained cells in the ground state's own method, give the speeds and the Debye temperature. Cahill's model gives the conductivity of a glass, and Slack's formula a rough one for the crystal, with no scattering calculated and the anharmonicity guessed from Poisson's ratio. In our test on 51 measured crystals, with r²SCAN's elastic constants, Slack's was typically off by a factor of 2.6, either way. The ground state's own program gives the stresses. Our own scripts fit the elastic constants to them, and apply the published formulas."}, "structure": {"origin_choice": 2, "cell": {"a": 4.369, "c": 7.218}, "sites": [["Ba", "2c", 0.25, 0.25, 0.2058], ["Cl", "2c", 0.25, 0.25, 0.648], ["F", "2a", 0.75, 0.25, 0]], "relaxed_in": "optB86b-vdW", "starting_structure": "a measured one from the Crystallography Open Database"}, "values": {"longitudinal_sound_speed_of_a_polycrystal_in_km/s": 4.04, "shear_sound_speed_of_a_polycrystal_in_km/s": 2.13, "Debye_mean_of_the_sound_speeds_in_km/s": 2.38, "highest_sound_speed_in_any_direction_in_km/s": 4.12, "lowest_sound_speed_in_any_direction_in_km/s": 1.93, "acoustic_impedance_of_a_polycrystal_in_MRayl": 18.7, "Debye_temperature_from_the_elastic_constants_in_K": 249, "least_lattice_thermal_conductivity_at_300_K_by_Cahill's_model_in_W/(m_K)": 0.54, "lattice_thermal_conductivity_at_300_K_by_Slack's_formula_in_W/(m_K)": 2.7}, "notes_on_the_results": {"notes": ["Sound, from the elastic constants by VASP's optB86b-vdW: in a polycrystal 4.04 km/s lengthwise and 2.13 in shear, from a bulk modulus of 47.6 GPa, a shear modulus of 21.0 GPa and a density of 4.62 g/cm³. Its acoustic impedance is 18.7 MRayl.", "The three waves' speeds in km/s are 4.08, 2.37 and 2.13 along a; 3.83, 2.13 and 2.13 along c. Over all directions they range from 1.93 to 4.12.", "Debye temperature: 249 K, from a mean speed of 2.38 km/s, which is over the single crystal's directions and weights the slowest waves most.", "Cahill's model gives 0.54 W/(m K) at 300 K for the conductivity that its lattice would have as a glass, which is roughly the least that it could have.", "Slack's formula gives 2.7 W/(m K) at 300 K, for 6 atoms in the primitive cell and a Grüneisen parameter of 1.82, which is only guessed from Poisson's ratio, 0.31. No scattering of phonons was calculated."]}, "run_times": {"this_calculation": ["The learned potential PET-OMat, finite-difference Hessian to precondition DFT's relaxation, 4 runs (6 atoms): 12 s each on 4 vCPUs (AMD EPYC), summing to 48 s.", "VASP, optB86b-vdW relaxation in a fixed cell for the elastic constants, 4 runs (6 atoms, 128 k-points): from 59 s (2 steps) to 92 s (3 steps) on 16 vCPUs, summing to 4.8 min.", "Together these used 81 vCPU-minutes."]}}